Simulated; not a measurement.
{"formula": "Pd8P", "space_group": "I4/mmm", "property": "optical response and colour of a metal", "method": {"name": "r²SCAN", "program": "dft", "known_error": "In our tests on 21 metals, its reflectance near 633 nm missed the measured one by 4 percentage points in the median, but by 19 to 28 in copper, TiN and AuAl₂, and in an earlier test by 38 in VN."}, "notes": ["The spectrum is that of independent particles, without local fields or spin–orbit coupling. The free electrons' damping isn't calculated, but taken as 0.1 eV. The transitions between bands are smeared by 0.1 eV, and their lifetimes, which would smooth peaks and dips, are left out.", "A reflectance is a flat surface's at normal incidence, and the colour is that of its mirror reflection in daylight. They and ε are means over polarisations. The film is free-standing and has that mean ε, and the sunlight is AM1.5G. The sphere is far smaller than the wavelength, and a value for a range is a mean over photon energy.", "The lowest plasmon is taken as the first energy at which ε₁ rises through zero with an ε₂ under 2, or under 5 if that zero is sharp."], "values": {"unscreened_plasma_energy_of_free_electrons_eV": 4.77, "least_unscreened_plasma_energy_over_polarisations_eV": 4.64, "polarisation_of_plasmon_and_onset": "none, as they are those of the mean ε", "lowest_plasmon_eV": null, "interband_onset_eV": null, "reflectance_percent": {"450 nm": 63, "550 nm": 68, "633 nm": 71, "650 nm": 71}, "permittivity_at_633_nm": {"ε1": -16, "ε2": 21}, "interband_ε2": {"0.5 eV": 125, "0.75 eV": 82, "1 eV": 62, "1.25 eV": 44, "1.5 eV": 31, "2 eV": 20, "3 eV": 10, "5 eV": 5.6}, "plasmonic_quality_−ε1/ε2_at_633_nm": 0.74, "colour_CIELAB": {"L*": 86, "a*": 0, "b*": 5, "C*": 5}, "sunlight_absorbed_by_an_opaque_piece_percent": 28, "daylight_through_a_10_nm_film_percent": 22, "width_of_hyperbolic_range_eV": 0.0, "absorption_of_a_small_sphere_in_water_um2_per_um3": {"400 to 700 nm": 16, "700 to 1350 nm": 3.0}, "mean_interband_ε2_from_800_to_2500_nm": 65}, "structure": {"cell": {"a": 8.086, "c": 4.028}, "sites": [["Pd", "8h", 0.3356, 0.3356, 0], ["Pd", "8i", 0.3255, 0, 0], ["P", "2a", 0, 0, 0]], "relaxed_in": "r²SCAN", "starting_structure": "a guess, made by putting other elements into a known structure and scaling its cell"}, "ground_state": {"method": "r²SCAN", "program": "dft", "energy_above_hull_meV_per_atom": 179, "magnetic_order": "none"}, "notes_on_the_results": {"notes": ["The free electrons' plasma energy is 4.77 eV (4.6 across c and 5.0 along c). The mean ε₁ first rises through zero at 6.84 eV, but with an ε₂ of 3.2 that is too damped to count as a plasmon. With such a loss a zero counts only if its width is under a fifth of its energy, and this one's width is 4.06 eV. The mean ε has no plasmon up to 24 eV.", "The mean ε₂ of the transitions between bands is already over 1 at 0.3 eV, the lowest energy that is looked at, so no onset is given.", "At 633 nm, depending on the polarisation, it reflects 73% across c and 68% along c, a contrast of 5 points.", "The absorption of a small sphere of it in water has no strong, clear peak between 0.5 and 5 eV, but rises to 89 μm² per μm³ by 5 eV. The sphere's plasmon needs ε₁ near −3.5 and a small ε₂.", "From 6.79 eV to 7.21 eV, ε₁ is negative for one polarisation and positive for another, and that is the widest of several such stretches. But to count as hyperbolic it has to be larger in size than ε₂ in both, and no such range is 0.05 eV wide. Within that stretch it comes nearest at 7.03 eV, where ε is 0.30 + 3.3i across c and −0.30 + 3.3i along c."]}, "run_times": {"this_property": ["r²SCAN single point with independent-particle optics (9 atoms, 648 k-points, 158 bands, k·p interpolation between the k-points): 2.8 min on 4 vCPUs (Intel Xeon)."]}}